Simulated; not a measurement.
{"formula": "CsPaUO6", "space_group": "Imma", "property": "spin–orbit splittings at the band edges", "method": {"name": "r²SCAN with spin–orbit coupling", "program": "dft", "known_error": "In our tests on 11 semiconductors with no atom heavier than tellurium, r²SCAN's split-off energies were typically 5% under the measured ones (in Carrier and Wei, arXiv:cond-mat/0403409), while its gaps are usually too narrow, and its spin splittings have had only one test against measurement (Sakano et al., arXiv:1205.3005)."}, "notes": ["The bands, and so the gap, were made self-consistent with spin–orbit coupling, with no atom moved.", "The crystal has an inversion, which with time reversal keeps every level twofold, so no band's spins are split.", "Coordinates of k are in the reciprocal axes of the conventional cell.", "The remaining notes are on the crystal's structure and ground state.", "Few compounds of Pa have been made, so a missing competing phase is likelier than usual.", "Where empty 5f levels set the gap, that in r²SCAN can be far narrower than a hybrid functional's, and we haven't tested it against measurement.", "With spin–orbit coupling a gap in r²SCAN is usually too narrow, so it needn't be nearer the real one than the gap without."], "values": {"r²SCAN_gap_without_the_coupling_eV": 2.27, "r²SCAN_gap_with_the_coupling_eV": 1.95, "valence_top_at": "zone-boundary point k = (0, 0, 1)", "conduction_bottom_at": "Γ", "valence_spin_splitting_meV": 0, "valence_spin_splitting_coefficient_α_eV_Å": 0, "conduction_spin_splitting_meV": 0, "conduction_spin_splitting_coefficient_α_eV_Å": 0}, "structure": {"cell": {"a": 7.961, "b": 8.008, "c": 11.267}, "sites": [["Cs", "4e", 0, 0.25, 0.6259], ["Pa", "4c", 0.25, 0.25, 0.25], ["U", "4a", 0, 0, 0], ["O", "4e", 0, 0.25, 0.319], ["O", "4e", 0, 0.25, 0.9403], ["O", "16j", 0.184, 0.0539, 0.1228]], "relaxed_in": "r²SCAN", "starting_structure": "a calculated one from the Alexandria database"}, "ground_state": {"method": "r²SCAN", "program": "dft", "energy_above_hull_meV_per_atom": 7, "magnetic_order": "none"}, "notes_on_the_results": {"notes": ["Without the coupling, neither edge is a threefold level that lies clear of the other bands, so no split-off energy is given."]}, "run_times": {"this_property": ["r²SCAN+SOC single point with band energies (18 atoms, 3×3×3 k-mesh, with a search for the band edges over many further k-points): 8 s on 16 vCPUs (AMD EPYC)."]}}